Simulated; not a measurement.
{"formula": "K2Sn(SO4)2", "space_group": "R-3m", "property": "Bader charges", "method": {"name": "r²SCAN, with Bader's analysis of the density", "program": "our DFT code", "known_error": "In our tests on over 100 crystals, our DFT code's and VASP's mean charges of an element differed by 0.01 e in the median, and by about 0.3 e at most, in perchlorates, where our DFT code's match a calculation with all the electrons."}, "notes": ["A Bader charge is not an oxidation state: in a salt it's usually smaller, and in an alloy it also counts how the atoms share the space.", "Our own script averages the atoms' charges, and gives any maximum of the density on a bond between two like atoms of a non-metal or metalloid to those atoms.", "The values leave out spin–orbit coupling.", "The remaining notes are on the crystal's structure and ground state.", "The gap in r²SCAN is typically 20 to 30% too narrow, by our tests."], "structure": {"cell": {"a": 5.473, "c": 20.696}, "sites": [["K", "6c", 0, 0, 0.2014], ["Sn", "3a", 0, 0, 0], ["S", "6c", 0, 0, 0.4007], ["O", "6c", 0, 0, 0.3297], ["O", "18h", 0.1478, 0.8522, 0.5747]], "relaxed_in": "r²SCAN", "starting_structure": "a calculated one, made by putting other elements into a structure from the Materials Project or the Crystallography Open Database and relaxing it with the learned potential PET-OMat"}, "values": {"mean_charges_e": {"K": 0.89, "Sn": 1.61, "S": 4.05, "O": -1.44}, "mean_basin_volumes_Å3": {"K": 17.6, "Sn": 19.2, "S": 3.5, "O": 14.7}}, "ground_state": {"method": "r²SCAN", "program": "our DFT code", "energy_above_hull_meV_per_atom": 38, "magnetic_order": "none"}, "run_times": {"this_property": ["Our DFT code, r²SCAN single point with Bader charges (13 atoms, 245 k-points): 12 s on 4 vCPUs (AMD EPYC)."]}}